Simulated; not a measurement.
{"formula": "BP", "crystal": "BP", "space_group": "F-43m", "property": "how much a point defect lowers the lattice thermal conductivity", "of": {"defect": "As on B's site", "site": "4a (0, 0, 0)", "charge": 1, "unpaired_electrons": 1, "guest's_distance_from_that_site_in_r²SCAN_Å": 0.0, "masses_amu": {"As": 74.9, "B": 10.8}, "1e20_per_cm3_as_percent_of_the_atoms": 0.12}, "series": ["Defects on B's site in BP, at a charge of +1, as scatterers of heat", "As on B's site in BP, at each charge, as a scatterer of heat", "As on B's site in different crystals, at a charge of +1, as a scatterer of heat"], "method": {"programs": "VASP 6.6.1 for the forces, phono3py 4.13 for three-phonon scattering and the Boltzmann equation, FourPhonon 1.3 for four-phonon scattering, and our own scripts for the sum over the three lowest branches, isotope scattering (by Tamura's formula), relaxations, force constants and T-matrix", "steps": ["The defect's spin and starting structure were taken from a separate search of ours in VASP, among several structures. By that search's energies in r²SCAN, set against HSE06's band edges, this is its stable charge for Fermi levels from 0.98 to 1.48 eV above the valence-band top, in a gap of 1.96 eV.", "It was relaxed in r²SCAN in supercells of 64 and 216 sites, and from r²SCAN's structure in HSE06 and in PBEsol in 64, each at that method's own lattice constants, in a uniform background charge, with its spin held. Since one k-point can distort a defect in the small supercell, r²SCAN relaxed it there with 4 symmetric ones, and the force that one alone then leaves was taken out of the other two methods' relaxations. Its distances and stretching constants are given for the large supercell in r²SCAN, and for the small one in the other two. ", "In each of those, force constants were calculated for the guest and its first neighbours, and for any far-moved or spin-bearing atoms and their neighbours, by moves of ±0.02 Å, with symmetry used for equivalent atoms. In r²SCAN's small supercell that was done for the nearest 17 atoms, out to about the second neighbours, and every method takes the outer ones' part from there. HSE06 and PBEsol take the change from the small supercell to the large one from r²SCAN. Further out, to about 9 Å, the change in the force constants comes from the defect's strain and the pure crystal's third-order constants.", "Each phonon's rate of scattering is the T-matrix's, which holds to all orders for one defect in an endless crystal (after Mingo and others, 2010). It's averaged over the defect's orientations, multiplied by the concentration, and added to the phonon's other rates. A rate that is given for a frequency is a weighted mean over the phonons within about 12% of it, each scaled to it as the fourth power (or within about 20% and as the square, for the pure crystal's). So near a sharp resonance it can be far from the rate at that very frequency. Mass and bonds interfere, so their separate parts don't add up to the whole. A resonance here is a frequency at which one scattering channel's phase shift rises through an odd multiple of π/2, where that channel scatters as strongly as it can. It may be sharp or very broad, and is counted only if the shift goes on by at least 0.1π before it falls back. The shifts are found with the crystal's spectrum smoothed over about 0.2% of its highest frequency, so a resonance that needs a sharper feature of that spectrum, such as a flat band's edge, isn't counted. In 200 tests on coarser grids of frequencies and wavevectors, 96% gave the same result within 3%. In the others the lowest resonance moved by up to 60%, or was found on only one grid.", "The pure crystal was relaxed in each method, at 0 K and with no thermal expansion. HSE06's was relaxed in r²SCAN with the hybrid's change in the forces and stress added, as found in a supercell of 64 atoms.", "Its harmonic force constants come from moving each atom by ±0.02 Å, in r²SCAN in a supercell of 216 atoms. HSE06's and PBEsol's are those, plus the method's own difference from r²SCAN in 64 atoms. Each supercell has one k-point, away from Γ, and a cutoff of 420 eV. The dipoles' long-range part has VASP's Born charges in PBEsol, and the electronic permittivity in r²SCAN from our DFT code.", "Its third- and fourth-order constants were fitted to the forces in small, randomly shaken supercells, in r²SCAN and in PBEsol. HSE06 has no fit of its own. It takes r²SCAN's, with the third order multiplied by 1.04, the ratio of the two methods' cubic forces in one shaken supercell.", "The conductivity is the lattice's alone, with three-phonon, four-phonon and natural isotope scattering, and is a mean over directions unless one is named. Relaxation times were summed over a mesh of 29,791 wavevectors, except in the three lowest branches, which our own script summed over 6,000 distinct ones that crowd towards Γ. There the three- and four-phonon rates are interpolated, with the three-phonon ones near Γ calculated on meshes two and four times as fine. For longer waves than were calculated, both are taken to fall as the square of the frequency. What the full solution of the Boltzmann equation adds to the relaxation times' result was taken from a mesh of 9,261 wavevectors, and the tunnelling between branches was added."], "known_error": "This method missed our pass mark against measurements at 300 K. For 11 impurities that give few free carriers, r²SCAN's added thermal resistivity is typically off by a factor of 1.6, either way, where the mark was 1.5. The worst three are off by 2.5 to 3, and the conductivity itself typically by 22%. Of 21 pairs of their samples that differ clearly, 15 are in the right order. A twelfth impurity gave no result. It's much worse for dopants that give free carriers. For five in Si, 3C-SiC and GaN, the measured added resistivity is typically four times r²SCAN's, and can be far more, probably because the carriers' own scattering is left out. So these values aren't those of a crystal with that many free carriers. The change in the force constants is cut off beyond the nearest atoms, in every method alike. Against r²SCAN's own forces for a frozen sound wave, on ten dopants, that put the bonds' part of the scattering off by about 10% in the middle of the acoustic band, and by a typical factor of 1.5 (2.7 at worst) at the lowest frequencies tested, either way. Against published calculations of 12 defects, r²SCAN's added resistivity is within 40% for nine. For three shallow dopants it's about two to four times smaller than theirs, which we haven't explained."}, "results": {"r²SCAN": {"mean_conductivity_at_300_K_without_free_carriers_W_per_m_K": {"pure": 452, "1e17 per cm³": 445, "1e18 per cm³": 411, "1e19 per cm³": 303, "1e20 per cm³": 139, "1e21 per cm³": 46.4}, "defects_per_cm3_that_lower_it_by": {"a tenth": 1.2e+18, "half": 2.9e+19}, "with_1e20_defects_per_cm3": {"fall_at_300_K_percent": 69, "added_thermal_resistivity_at_300_K_m_K_per_kW": 5.0, "conductivity_at_300_K_with_part_of_the_scattering_W_per_m_K": {"the change of mass alone": 159, "the change of the bonds alone": 186}, "other_conductivities_W_per_m_K": {"at 200 K": {"pure": 903, "with_defects": 213}, "at 400 K": {"pure": 297, "with_defects": 108}, "at 600 K": {"pure": 177, "with_defects": 79.1}, "with boundaries that limit free paths to 20 nm, at 300 K": {"pure": 34.1, "with_defects": 26.3}, "with boundaries that limit free paths to 100 nm, at 300 K": {"pure": 105, "with_defects": 55.6}, "with boundaries that limit free paths to 1000 nm, at 300 K": {"pure": 272, "with_defects": 86.4}}, "below_which_half_of_the_heat_is_carried_by_relaxation_times_at_300_K": {"frequency_THz": {"pure": 5.7}, "free_path_nm": {"pure": 540}}, "mean_scattering_rates_of_phonons_at_300_K_per_ns": {"1.5 THz": {"by_their_mass_alone": 0.16}, "2 THz": {"by_their_mass_alone": 0.59, "in_the_pure_crystal": 4.8}, "3 THz": {"by_their_mass_alone": 4.3, "in_the_pure_crystal": 7.2}, "4 THz": {"by_their_mass_alone": 27, "in_the_pure_crystal": 6.8}, "6 THz": {"by_their_mass_alone": 250}, "8 THz": {"by_their_mass_alone": 84, "in_the_pure_crystal": 36}}}, "lowest_resonance": {"frequency_THz": 4.0}, "the_guest's_neighbours": [{"to": "4 P", "distance_Å": 2.26, "stretching_constant_eV_per_Å2": 10.4}], "B's_neighbours_in_the_pure_crystal": [{"to": "4 P", "distance_Å": 1.96, "stretching_constant_eV_per_Å2": 9.3}], "principal_stiffnesses_against_moving_that_atom_alone_eV_per_Å2": {"As": [19.9, 19.9, 19.9], "B in the pure crystal": [19.9, 19.9, 19.9]}}, "HSE06": {"mean_conductivity_at_300_K_without_free_carriers_W_per_m_K": {"pure": 513, "1e17 per cm³": 506, "1e18 per cm³": 469, "1e19 per cm³": 342, "1e20 per cm³": 152, "1e21 per cm³": 50.9}, "defects_per_cm3_that_lower_it_by": {"a tenth": 1.2e+18, "half": 2.7e+19}, "with_1e20_defects_per_cm3": {"fall_at_300_K_percent": 70, "added_thermal_resistivity_at_300_K_m_K_per_kW": 4.6, "conductivity_at_300_K_with_part_of_the_scattering_W_per_m_K": {"the change of mass alone": 173, "the change of the bonds alone": 205}, "other_conductivities_W_per_m_K": {"at 200 K": {"pure": 1010, "with_defects": 232}, "at 400 K": {"pure": 339, "with_defects": 119}, "at 600 K": {"pure": 202, "with_defects": 87.6}, "with boundaries that limit free paths to 20 nm, at 300 K": {"pure": 35.3, "with_defects": 27.2}, "with boundaries that limit free paths to 100 nm, at 300 K": {"pure": 112, "with_defects": 58.8}, "with boundaries that limit free paths to 1000 nm, at 300 K": {"pure": 305, "with_defects": 92.8}}, "below_which_half_of_the_heat_is_carried_by_relaxation_times_at_300_K": {"frequency_THz": {"pure": 5.9}, "free_path_nm": {"pure": 550}}, "mean_scattering_rates_of_phonons_at_300_K_per_ns": {"1.5 THz": {"by_their_mass_alone": 0.16, "in_the_pure_crystal": 2.2}, "2 THz": {"by_their_mass_alone": 0.57, "in_the_pure_crystal": 4.2}, "3 THz": {"by_their_mass_alone": 4.2, "in_the_pure_crystal": 6.2}, "4 THz": {"by_their_mass_alone": 26, "in_the_pure_crystal": 6.6}, "6 THz": {"by_their_mass_alone": 250, "in_the_pure_crystal": 12}, "8 THz": {"by_their_mass_alone": 84, "in_the_pure_crystal": 32}}}, "lowest_resonance": {"frequency_THz": 4.0}, "the_guest's_neighbours": [{"to": "4 P", "distance_Å": 2.24, "stretching_constant_eV_per_Å2": 11.5}], "B's_neighbours_in_the_pure_crystal": [{"to": "4 P", "distance_Å": 1.96, "stretching_constant_eV_per_Å2": 10.1}], "principal_stiffnesses_against_moving_that_atom_alone_eV_per_Å2": {"As": [20.9, 20.9, 20.9], "B in the pure crystal": [21.0, 21.0, 21.0]}}, "PBEsol": {"mean_conductivity_at_300_K_without_free_carriers_W_per_m_K": {"pure": 475, "1e17 per cm³": 469, "1e18 per cm³": 434, "1e19 per cm³": 320, "1e20 per cm³": 146, "1e21 per cm³": 49.7}, "defects_per_cm3_that_lower_it_by": {"a tenth": 1.2e+18, "half": 2.9e+19}, "with_1e20_defects_per_cm3": {"fall_at_300_K_percent": 69, "added_thermal_resistivity_at_300_K_m_K_per_kW": 4.7, "conductivity_at_300_K_with_part_of_the_scattering_W_per_m_K": {"the change of mass alone": 162, "the change of the bonds alone": 199}, "other_conductivities_W_per_m_K": {"at 200 K": {"pure": 938, "with_defects": 225}, "at 400 K": {"pure": 314, "with_defects": 114}, "at 600 K": {"pure": 187, "with_defects": 82.5}, "with boundaries that limit free paths to 20 nm, at 300 K": {"pure": 33.5, "with_defects": 26.2}, "with boundaries that limit free paths to 100 nm, at 300 K": {"pure": 104, "with_defects": 56.6}, "with boundaries that limit free paths to 1000 nm, at 300 K": {"pure": 280, "with_defects": 90.0}}, "below_which_half_of_the_heat_is_carried_by_relaxation_times_at_300_K": {"frequency_THz": {"pure": 5.5}, "free_path_nm": {"pure": 600}}, "mean_scattering_rates_of_phonons_at_300_K_per_ns": {"1.5 THz": {"by_their_mass_alone": 0.18, "in_the_pure_crystal": 2.5}, "2 THz": {"by_their_mass_alone": 0.66, "in_the_pure_crystal": 4.5}, "3 THz": {"by_their_mass_alone": 5.1, "in_the_pure_crystal": 5.9}, "4 THz": {"by_their_mass_alone": 35, "in_the_pure_crystal": 6.4}, "6 THz": {"by_their_mass_alone": 180}, "8 THz": {"in_the_pure_crystal": 41}}}, "lowest_resonance": {"frequency_THz": 3.8}, "the_guest's_neighbours": [{"to": "4 P", "distance_Å": 2.25, "stretching_constant_eV_per_Å2": 11.0}], "B's_neighbours_in_the_pure_crystal": [{"to": "4 P", "distance_Å": 1.96, "stretching_constant_eV_per_Å2": 9.5}], "principal_stiffnesses_against_moving_that_atom_alone_eV_per_Å2": {"As": [19.2, 19.2, 19.2], "B in the pure crystal": [19.6, 19.6, 19.6]}}}, "structure": {"host": {"cell_in_Å": {"r²SCAN": {"a": 4.532}, "HSE06": {"a": 4.516}, "PBEsol": {"a": 4.521}}, "sites_in_r²SCAN": [["B", "4a", 0.0, 0.0, 0.0], ["P", "4c", 0.25, 0.25, 0.25]], "starting_structure": "a measured one from the Crystallography Open Database"}, "the_guest's_place_in_r²SCAN_as_fractions_of_the_cell": [0.0, 0.0, 0.0], "nearby_atoms_in_r²SCAN_in_Å_from_the_guest_with_x_along_a_and_y_in_the_plane_of_a_and_b": [["As", 0.0, 0.0, 0.0], ["P", 1.3, 1.3, 1.31], ["P", -1.31, -1.31, 1.31], ["P", -1.31, 1.3, -1.3], ["P", 1.3, -1.31, -1.3], ["B", 2.31, 2.31, -0.01], ["B", -2.31, -2.31, -0.01], ["B", -2.31, -0.01, -2.31], ["B", 0.01, 2.31, -2.31], ["B", 2.31, -0.01, 2.31], ["B", 0.01, -2.31, 2.31], ["B", 2.31, -2.31, 0.01], ["B", -0.01, -2.31, -2.31], ["B", 2.31, 0.01, -2.31], ["B", -2.31, 2.31, 0.01], ["B", -2.31, 0.01, 2.31], ["B", -0.01, 2.31, 2.31]]}, "notes": {"on all the methods": ["These values are for this defect alone, spread at random, with no clusters or precipitates. The higher concentrations may be far more than the crystal can dissolve.", "A charged defect comes with free carriers or with other defects that balance its charge, and their own scattering is left out, as is any heat that carriers conduct. For a shallow dopant, the free carriers can scatter more than the dopant does.", "Scattering by the defect's spin, or by its hopping between equivalent distortions, is left out.", "Spin–orbit coupling is left out.", "In r²SCAN, the added resistivity at 1e20 per cm³ changes by 0.29% without the finest mesh of wavevectors, by relaxation times, and by 1.4% if the second neighbours' own force constants come from the strain alone.", "In the small supercell, one k-point leaves a force of up to 0.20 eV/Å in r²SCAN on the structure that was relaxed with several. So the defect feels its periodic images strongly there, and the other methods' differences from r²SCAN are less sure.", "The pure crystal's own force constants and scattering rates were calculated once beforehand, in 77 core-hours, which the runs below leave out.", "VASP prints its BRMIX warning once in a charged cell's first, rough run, since that starts from neutral atoms' density. That one is harmless."], "on r²SCAN": ["Left free, it lost some of the symmetry of r²SCAN's structure in the small supercell, but gained only 4 meV by that. The single k-point lacks that symmetry too and is the likely cause, so it was relaxed again with the symmetry held, and that is the structure used."], "on HSE06": ["Left free, it lost some of the symmetry of r²SCAN's structure in the small supercell, but gained under 1 meV by that. The single k-point lacks that symmetry too and is the likely cause, so it was relaxed again with the symmetry held, and that is the structure used."], "on PBEsol": ["Left free, it lost some of the symmetry of r²SCAN's structure in the small supercell, but gained only 2 meV by that. The single k-point lacks that symmetry too and is the likely cause, so it was relaxed again with the symmetry held, and that is the structure used."]}, "run_times": ["r²SCAN relaxation in VASP, 3 runs (64 to 216 atoms): 229 to 1,427 s each on 32 vCPUs (AMD EPYC, Intel Xeon).", "r²SCAN relaxation in VASP (64 atoms): 69 s on 16 vCPUs (AMD EPYC).", "r²SCAN force constants in VASP (64 atoms): 551 s on 16 vCPUs (AMD EPYC).", "the change in the force constants, and the supercell's stability, 8 runs: 1 to 2 s each on 4 vCPUs (AMD EPYC, Intel Xeon).", "r²SCAN force constants in VASP, 2 runs (216 atoms): 942 to 1,533 s each on 32 vCPUs (AMD EPYC).", "the change in the force constants, matched between the supercells, 3 runs: 1 to 2 s each on 4 vCPUs (Intel Xeon).", "the T-matrix, and the Boltzmann equation in phono3py, 3 runs: 286 to 349 s each on 16 vCPUs (Intel Xeon).", "the scattering's phase shifts, for any resonances, 3 runs: 74 to 84 s each on 16 vCPUs (AMD EPYC, Intel Xeon).", "HSE06 relaxation in VASP, 2 runs (64 atoms): 184 to 305 s each on 16 vCPUs (AMD EPYC, Intel Xeon).", "HSE06 single point, with the orbitals' phases, in VASP (64 atoms): 113 s on 16 vCPUs (Intel Xeon).", "HSE06 force constants in VASP (64 atoms): 1,032 s on 16 vCPUs (AMD EPYC).", "PBEsol relaxation in VASP, 2 runs (64 atoms): 56 to 94 s each on 16 vCPUs (AMD EPYC, Intel Xeon).", "PBEsol force constants in VASP (64 atoms): 242 s on 16 vCPUs (AMD EPYC)."]}